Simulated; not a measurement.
{"formula": "K3ScNp2O9", "space_group": "P-3m1", "property": "relaxed structure and formation energy", "method": {"name": "r²SCAN", "program": "dft", "known_error": "On compounds of Pa to Cm in our tests, with or without rVV10, it missed over 50 measured formation enthalpies by 0.07 to 0.08 eV per atom and 147 volumes by 2.2% on average."}, "notes": ["A learned potential took the relaxation's first steps, and DFT finished it. No distortion of lower symmetry was looked for, except any that an order of spins or orbitals brings, so the crystal may be unstable against one.", "The values with spin–orbit coupling rest on a further run, with no atom moved and the spins started along c. All the others leave it out. With Pa to Cm we haven't tested the coupling's effect on the formation energy against measurement, and it can differ much between functionals and between programs.", "The hull is built from a list of measured and predicted phases of these elements, in the same method. Most of those were relaxed by a learned potential and then loosely by DFT, which in a few left the potential's cell as it was.", "In our tests the cohesive energies of 22 transition metals missed by 0.4 eV per atom on average, and a compound carries its elements' errors in proportion.", "In our tests the cohesive energies of Th to Cm missed by up to 1 eV per atom.", "A label such as K1 counts that element's sites, in the structure's order.", "The formation energy is relative to bcc K, hcp Sc (ferromagnetic in r²SCAN, unlike the real metal; the moments lower that metal by about 40 meV per Sc atom), α-Np and O₂ molecules.", "Our list of phases has no other structure of this formula, so none was compared.", "A partly filled 5f shell has several states in r²SCAN, and a calculation can end in one that is up to 0.1 eV per atom above the lowest, with another gap and another ranking of the magnetic orders.", "The moments on neptunium are the spins alone, without the orbital moment, which opposes the spin and is usually as large or larger. The real moments on neptunium, and their order, may be quite different, or they may vanish.", "Neptunium has no stable isotope, so this crystal is radioactive.", "With spin–orbit coupling a gap in r²SCAN is usually too narrow, so it needn't be nearer the real one than the gap without.", "r²SCAN can choose the wrong magnetic order, or give one to a crystal that really has none."], "structure": {"cell": {"a": 5.895, "c": 7.234}, "sites": [["K", "1a", 0, 0, 0], ["K", "2d", "1/3", "2/3", 0.3388], ["Sc", "1b", 0, 0, 0.5], ["Np", "2d", "1/3", "2/3", 0.825], ["O", "3e", 0.5, 0, 0], ["O", "6i", 0.1698, 0.8302, 0.6693]], "relaxed_in": "r²SCAN", "before_relaxation": {"source": "a calculated one from the Alexandria database", "space_group": "P-3m1", "cell": {"a": 5.953, "c": 7.302}, "sites": [["K", "1a", 0, 0, 0], ["K", "2d", "1/3", "2/3", 0.3387], ["Sc", "1b", 0, 0, 0.5], ["Np", "2d", "1/3", "2/3", 0.8256], ["O", "3e", 0.5, 0, 0], ["O", "6i", 0.1701, 0.8299, 0.6697]]}}, "values": {"formation_energy_eV_per_atom": -2.963, "energy_above_hull_meV_per_atom": 12, "cohesive_energy_eV_per_atom": 5.69, "band_gap_eV": 1.99, "gap_is_direct": true, "least_direct_gap_eV": 1.99, "density_g_per_cm3": 5.95, "volume_Å3_per_atom": 14.52, "magnetic_order": "antiferromagnetic", "kind_of_order_is_decided_in_this_method": true, "net_moment_μB_per_formula_unit": 0.0, "formation_energy_with_spin_orbit_eV_per_atom": -2.999, "band_gap_with_spin_orbit_eV": 1.69, "dimensions_of_bonding": 3, "is_polar": false, "nearest_neighbours_Å": {"Np–O": 2.01, "Sc–O": 2.12, "K–O": 2.92}, "neighbours": {"K1": "12 O at 2.95 Å [KO₁₂ cuboctahedron]", "K2": "12 O (3 at 2.92, 6 at 2.95 and 3 at 2.98 Å) [KO₁₂ cuboctahedron]", "Sc": "6 O at 2.12 Å [ScO₆ octahedron]", "Np": "6 O (3 at 2.01 and 3 at 2.12 Å) [NpO₆ octahedron]", "O1": "2 Np at 2.12 Å (180° apart) and 4 K (2 at 2.95 and 2 at 2.98 Å)", "O2": "1 Np at 2.01 Å, 1 Sc at 2.12 Å and 4 K (1 at 2.92 and 3 at 2.95 Å)"}, "shortest_distances_of_other_pairs_Å": {"K–Np": 3.52, "K–Sc": 3.6}, "lowest_mixture_of_other_formulas": [{"formula": "K2NpO4", "space_group": "I4/mmm", "share_of_atoms": 0.467, "formation_energy_eV_per_atom": -2.722, "structure_is_from": "the Materials Project"}, {"formula": "K2Np2O7", "space_group": "Imma", "share_of_atoms": 0.367, "formation_energy_eV_per_atom": -2.895, "structure_is_from": "Alexandria"}, {"formula": "Sc2O3", "space_group": "Ia-3", "share_of_atoms": 0.167, "formation_energy_eV_per_atom": -3.857, "structure_is_from": "the Materials Project"}], "energy_above_that_mixture_meV_per_atom": 12}, "notes_on_the_results": {"notes": ["Through its 6 O, Sc shares corners with 6 Np. Through its 6 O, Np shares corners with 3 Sc and 3 Np (Np–O–Np 180°). That count leaves out K.", "The band gap is direct, at Γ. The valence bands are as high at K, to within 0.01 eV. r²SCAN puts the filled 5f levels of neptunium too high and the empty ones too low, so the real gap may be much wider than r²SCAN's, as it was by 1.5 to 2 eV in our tests of three dioxides."]}, "run_times": {"relaxation_and_ground_state": ["The learned potential PET-OMat, first guess at the structure, which DFT may not use (15 atoms): 5 s on 4 vCPUs (AMD EPYC).", "r²SCAN single point, 9 runs: from 5 s (15 atoms, 36 k-points, light settings) to 35 s (30 atoms, 18 k-points, spin-polarised, light settings) on 4 vCPUs (Intel Xeon), summing to 3.0 min.", "r²SCAN single point, 12 runs (spin-polarised): from 11 s (15 atoms, 36 k-points, light settings) to 35 s (30 atoms, 24 k-points, light settings) on 16 vCPUs (Intel Xeon), summing to 4.1 min.", "r²SCAN relaxation (15 atoms, 4×4×4 k-mesh, spin-polarised, 6 steps): 38 s on 16 vCPUs (Intel Xeon).", "r²SCAN single point with band energies, 2 runs (15 atoms, 240 k-points, spin-polarised): 21 s (bands at 39 k-points) and 28 s (bands at 7 k-points) on 16 vCPUs.", "r²SCAN single point with band energies (15 atoms, 36 k-points, bands at 9 k-points, spin-polarised): 29 s on 4 vCPUs (Intel Xeon).", "r²SCAN+SOC single point with band energies, 2 runs (15 atoms, 36 k-points): 45 s (bands at 9 k-points) and 4.3 min (with a search for the band edges over many further k-points) on 16 vCPUs (Intel Xeon).", "Together these used 3.1 vCPU-hours."]}}